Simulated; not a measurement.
{"material": "amorphous SiO₂/largely crystalline HfO₂ with an oxide layer of 50% Nd and 50% U, at 3.6×10¹⁴ cations/cm²", "family": "thinner and thicker dipole layers between amorphous silica and largely crystalline hafnia", "design": {"dopant": "U", "codopant": "Nd", "share": 50, "cations": 4}, "added_cations_1e14_per_cm2": {"Nd": 1.81, "U": 1.81}, "method": "Learned potentials made this structure. NEP89 quenched the two films, and PET-MAD relaxed them, and then, with every mass set to 25 u, melted the middle of the stack at 5000 K, held it at 3200 K for 4.5 ps, cooled it to 1400 K in 9 ps and then to 100 K, and relaxed it. r²SCAN in our DFT code at 500 eV (PAW, Γ point, dipole correction) then relaxed it for up to 12 steps, towards 0.12 eV/Å. Atoms tagged 0 stayed where the potentials put them, and those tagged 2 moved as one body. The undoped stacks' and crystalline oxides' values were calculated beforehand in our DFT code, with the same PAW files. A threshold shift is the vacuum step of a blank, which is the same stack with a layer of HfO₂, less this stack's. The learned potential is poor for open 4f shells, so it melted La in place of Nd, and only the DFT relaxation tells the two apart. There Nd is trivalent, with its 4f electrons held in the core, so their levels are left out of the gap. The blank's layer has as many cations as this one. What HSE06 adds to the blank is taken from a blank with eight. No cell was tested for whether bonds still join the silica to the hafnia.", "check_against_measurements": "At this dose the method failed its check. With La, Al and Y, mean shifts from the blank were 0.165 V off, where predicting no shift gives 0.166, though the three came out in the measured order. From the stack with no layer, which wasn't the check's zero, they were 0.05 V off. The measured values were interpolated or scaled from other doses, and the other elements and quantities are unchecked at this one. No measured shift was compared for Nd. No measured shift was compared for U.", "limits": "There is no silicon channel, gate metal or fixed charge, and the layer was put at the interface by hand. The potentials have no explicit long-range electrostatics. PET-MAD's energies favour large dipoles more than r²SCAN's do, so it probably exaggerates differences between layers. The slab's free faces can set its gap. The melt's height is fixed by an assumed volume for each oxide, which the added thickness mostly repeats.", "note": "This is one small glass. Its step scatters from glass to glass by 0.6 to 1.2 V, depending on the layer, so only the mean of many is a prediction. A state's shares are as our DFT code divides it among the atoms, and another division would give other shares.", "caution": "Some of these results are doubtful; see the notes after them.", "zero_of_the_shifts": "The blank only adds HfO₂ to HfO₂, which should shift nothing, yet its vacuum step lies 0.21 ± 0.05 V from that of the stack with no layer, for an unknown cause. So the zero of these shifts is unsure by about that much, and those from the blank were mostly more negative than the measured ones.", "threshold_shift_of_all_cells_V": {"mean": -0.228, "standard_error": 0.063, "cells": 125, "mean_from_the_stack_with_no_layer": -0.016}, "r2SCAN": {"vacuum_step_hafnia_less_silica_eV": -1.792, "slab_gap_eV": 1.941, "highest_filled_state_shares": {"Si": 0.02, "O": 0.94, "Hf": 0.03, "U": 0.01, "Nd": 0.0}, "lowest_empty_state_shares": {"Si": 0.0, "O": 0.09, "Hf": 0.0, "U": 0.91, "Nd": 0.0}, "threshold_shift_V": 0.049, "largest_force_left_eV_per_angstrom": 0.39, "dopants": {"Nd": {"effective_coordination_number": 4.78, "oxygen_bond_angstrom": 2.346, "share_of_its_oxygens_on_Si": 0.9, "share_of_its_oxygens_on_Hf": 0.2}, "U": {"effective_coordination_number": 5.04, "oxygen_bond_angstrom": 2.046, "share_of_its_oxygens_on_Si": 0.55, "share_of_its_oxygens_on_Hf": 0.45}}, "Si_O_Si_bridges": 41, "oxygens_on_one_Si": 15, "O_O_bonds": 0}, "structure_from_the_learned_potentials": {"cell_angstrom": [10.5, 10.5, 28.0], "elements": "Si O O O O O O Si O Si O O Si O Si Si O O O O O O O Si O Si Si Si O Si O O Si O Si O O O Si Si O O O O O O Si Si O O O O O O Si Si O O O O O Si Si O O O O Si O Si O Si O Hf Hf O Hf Hf Hf O O Hf Hf O O Hf Hf O Hf O O O O O O O Hf O Hf Hf O O O Hf O O O O O O Hf O O Hf O O O Hf O O O Hf O O O Hf O Hf O O O O O O O Hf Hf O Hf Hf O O O O O O U O Nd O Nd O O O U O O", "tags": "0001010101010001011001101010100111000001011010011110001100101100101111101222212122212212112121222111122122112211111112222221122111212121122121111111111111111", "positions_angstrom": [[4.192, 7.309, 6.169], [10.113, 2.678, 6.845], [5.676, 0.878, 5.047], [4.129, 4.937, 12.212], [7.445, 2.252, 6.552], [4.258, 7.532, 12.351], [2.158, 2.069, 6.323], [3.722, 8.508, 11.159], [2.629, 6.923, 5.941], [1.351, 2.112, 12.427], [1.363, 6.406, 8.269], [2.424, 7.979, 10.32], [7.486, 5.762, 8.503], [6.693, 7.176, 8.39], [5.198, 10.013, 5.866], [8.319, 0.314, 9.706], [8.448, 8.192, 6.302], [7.623, 5.162, 9.986], [8.199, 8.224, 11.385], [10.499, 6.681, 5.902], [5.989, 3.708, 5.179], [3.763, 3.402, 10.017], [10.468, 6.904, 10.345], [3.377, 1.341, 7.119], [8.886, 10.17, 13.471], [1.363, 6.176, 6.642], [9.996, 10.176, 12.264], [5.959, 2.256, 5.929], [3.46, 9.901, 11.929], [1.162, 3.162, 7.005], [6.44, 9.789, 6.887], [4.212, 6.477, 14.71], [1.486, 6.717, 9.848], [9.485, 0.192, 10.815], [8.837, 1.728, 7.149], [5.156, 6.067, 5.809], [8.263, 9.516, 8.705], [6.666, 4.734, 7.549], [5.213, 7.354, 9.007], [0.053, 3.652, 14.485], [4.788, 8.552, 5.263], [2.663, 1.964, 13.33], [4.699, 5.949, 9.755], [4.737, 2.256, 7.029], [6.918, 0.572, 10.517], [1.644, 3.34, 8.56], [6.424, 5.077, 5.955], [6.436, 1.131, 11.962], [0.527, 0.782, 12.803], [0.596, 3.47, 12.935], [2.196, 5.432, 10.536], [8.926, 6.031, 7.82], [8.643, 1.626, 8.757], [3.774, 10.405, 6.535], [4.659, 6.174, 13.17], [9.628, 7.495, 11.602], [4.245, 7.67, 7.766], [7.83, 5.786, 5.454], [4.985, 8.538, 10.101], [1.404, 4.589, 6.318], [9.265, 6.31, 12.64], [9.925, 6.674, 15.374], [8.938, 6.659, 6.309], [8.978, 0.225, 6.537], [0.111, 8.686, 12.208], [2.813, 1.052, 8.616], [0.944, 2.895, 15.572], [2.524, 2.424, 9.552], [1.648, 2.076, 10.851], [3.736, 4.926, 10.613], [10.3, 5.209, 14.825], [8.029, 9.513, 7.095], [4.924, 1.703, 12.074], [9.562, 1.432, 22.527], [4.314, 9.266, 21.426], [0.815, 7.827, 22.95], [6.063, 1.431, 22.527], [1.099, 2.958, 17.554], [9.562, 6.682, 22.526], [4.34, 9.824, 19.28], [2.564, 8.149, 21.133], [7.812, 9.269, 21.429], [2.564, 6.678, 22.523], [4.311, 4.301, 19.361], [0.81, 5.386, 22.892], [0.813, 4.015, 21.424], [9.591, 5.43, 18.78], [7.808, 5.388, 22.899], [2.467, 0.071, 18.75], [0.79, 9.413, 19.256], [7.814, 2.581, 22.953], [9.589, 9.184, 17.321], [6.063, 2.901, 21.137], [0.67, 1.337, 18.667], [7.814, 7.83, 22.953], [4.312, 7.827, 22.952], [7.812, 4.018, 21.427], [2.774, 4.156, 17.251], [7.872, 8.056, 17.086], [6.154, 0.15, 18.944], [7.683, 9.352, 19.039], [2.563, 2.899, 21.132], [4.311, 2.578, 22.951], [3.984, 7.773, 16.278], [7.808, 0.139, 22.901], [9.551, 0.179, 20.942], [8.391, 7.273, 15.194], [6.03, 4.248, 17.269], [0.816, 2.577, 22.951], [2.559, 0.174, 20.941], [2.672, 5.6, 18.703], [7.708, 6.623, 18.504], [4.425, 6.716, 18.354], [4.416, 2.9, 16.907], [9.002, 1.31, 16.936], [2.376, 6.71, 16.977], [0.546, 7.803, 15.365], [0.814, 9.265, 21.425], [9.562, 8.153, 21.138], [6.058, 0.178, 20.941], [0.81, 0.136, 22.894], [4.313, 4.016, 21.424], [2.56, 5.424, 20.94], [6.986, 2.416, 15.784], [2.933, 1.71, 17.707], [6.063, 6.679, 22.526], [6.057, 5.428, 20.94], [5.954, 5.507, 18.816], [9.568, 3.826, 17.528], [0.817, 6.685, 18.998], [4.314, 0.136, 22.897], [3.971, 9.443, 14.848], [6.064, 8.152, 21.138], [5.682, 1.746, 17.943], [9.551, 5.428, 20.94], [7.727, 2.83, 17.719], [9.494, 0.201, 18.67], [9.563, 2.903, 21.138], [2.563, 1.429, 22.524], [0.868, 8.035, 17.444], [4.313, 5.385, 22.896], [4.45, 1.842, 15.22], [7.778, 4.221, 19.324], [0.915, 4.199, 19.233], [6.237, 10.45, 13.137], [7.867, 1.418, 19.181], [4.075, 0.525, 13.649], [5.925, 8.116, 16.689], [7.172, 8.239, 13.385], [9.746, 6.537, 17.045], [7.864, 4.579, 12.102], [2.562, 9.239, 17.249], [6.281, 6.017, 13.127], [7.412, 10.011, 15.663], [8.097, 1.131, 14.852], [9.11, 2.901, 14.398], [7.476, 2.173, 12.602]]}, "structure_after_r2SCAN": {"cell_angstrom": [10.5, 10.5, 28.0], "elements": "Si O O O O O O Si O Si O O Si O Si Si O O O O O O O Si O Si Si Si O Si O O Si O Si O O O Si Si O O O O O O Si Si O O O O O O Si Si O O O O O Si Si O O O O Si O Si O Si O Hf Hf O Hf Hf Hf O O Hf Hf O O Hf Hf O Hf O O O O O O O Hf O Hf Hf O O O Hf O O O O O O Hf O O Hf O O O Hf O O O Hf O O O Hf O Hf O O O O O O O Hf Hf O Hf Hf O O O O O O U O Nd O Nd O O O U O O", "tags": "0001010101010001011001101010100111000001011010011110001100101100101111101222212122212212112121222111122122112211111112222221122111212121122121111111111111111", "positions_angstrom": [[4.192, 7.309, 6.169], [10.113, 2.678, 6.845], [5.676, 0.878, 5.047], [4.199, 4.886, 12.18], [7.445, 2.252, 6.552], [4.422, 7.496, 12.307], [2.158, 2.069, 6.323], [3.729, 8.42, 11.142], [2.629, 6.923, 5.941], [1.339, 2.113, 12.32], [1.363, 6.406, 8.269], [2.458, 7.828, 10.334], [7.486, 5.762, 8.503], [6.693, 7.176, 8.39], [5.198, 10.013, 5.866], [8.301, 0.317, 9.657], [8.448, 8.192, 6.302], [7.656, 5.163, 9.977], [8.328, 8.037, 11.267], [10.499, 6.681, 5.902], [5.989, 3.708, 5.179], [3.826, 3.352, 9.961], [10.539, 6.65, 10.471], [3.377, 1.341, 7.119], [8.924, 9.953, 13.241], [1.363, 6.176, 6.642], [10.09, 10.161, 12.11], [5.959, 2.256, 5.929], [3.344, 9.785, 11.914], [1.162, 3.162, 7.005], [6.44, 9.789, 6.887], [4.473, 6.456, 14.636], [1.527, 6.569, 9.855], [9.484, 0.235, 10.746], [8.837, 1.728, 7.149], [5.156, 6.067, 5.809], [8.263, 9.516, 8.705], [6.666, 4.734, 7.549], [5.213, 7.354, 9.007], [-0.122, 3.475, 14.24], [4.788, 8.552, 5.263], [2.66, 2.019, 13.206], [4.727, 5.936, 9.746], [4.737, 2.256, 7.029], [6.853, 0.461, 10.38], [1.644, 3.34, 8.56], [6.424, 5.077, 5.955], [6.32, 1.212, 11.708], [0.509, 0.794, 12.77], [0.512, 3.46, 12.706], [2.256, 5.292, 10.509], [8.926, 6.031, 7.82], [8.643, 1.626, 8.757], [3.774, 10.405, 6.535], [4.819, 6.1, 13.084], [9.788, 7.483, 11.621], [4.245, 7.67, 7.766], [7.83, 5.786, 5.454], [4.987, 8.548, 10.091], [1.404, 4.589, 6.318], [9.519, 6.496, 12.903], [9.666, 6.563, 14.702], [8.938, 6.659, 6.309], [8.978, 0.225, 6.537], [0.293, 8.731, 11.958], [2.813, 1.052, 8.616], [0.737, 2.548, 15.209], [2.551, 2.416, 9.518], [1.64, 1.999, 10.763], [3.813, 4.86, 10.579], [10.1, 4.97, 14.7], [8.029, 9.513, 7.095], [4.752, 1.555, 11.798], [9.436, 1.107, 22.042], [4.188, 8.94, 20.941], [0.69, 7.501, 22.466], [5.937, 1.105, 22.043], [0.914, 2.682, 17.18], [9.436, 6.356, 22.041], [4.148, 9.484, 18.84], [2.438, 7.823, 20.649], [7.686, 8.943, 20.944], [2.438, 6.353, 22.038], [4.182, 3.948, 18.798], [0.684, 5.06, 22.408], [0.687, 3.689, 20.94], [9.442, 5.237, 18.27], [7.682, 5.063, 22.415], [2.313, -0.178, 18.335], [0.68, 9.114, 18.779], [7.688, 2.255, 22.468], [9.49, 9.033, 16.856], [5.938, 2.575, 20.653], [0.526, 1.086, 18.334], [7.688, 7.504, 22.469], [4.187, 7.501, 22.467], [7.686, 3.693, 20.943], [2.526, 3.964, 16.779], [7.815, 7.925, 16.757], [5.977, -0.318, 18.358], [7.693, 9.068, 18.704], [2.437, 2.573, 20.648], [4.185, 2.252, 22.467], [3.978, 7.741, 16.151], [7.682, -0.186, 22.417], [9.425, -0.146, 20.458], [8.082, 7.177, 14.851], [5.966, 3.983, 16.835], [0.69, 2.251, 22.466], [2.433, -0.151, 20.456], [2.509, 5.363, 18.228], [7.551, 6.381, 18.076], [4.365, 6.465, 17.932], [4.255, 2.768, 16.793], [8.975, 1.129, 16.487], [2.348, 6.591, 16.558], [0.355, 7.636, 14.884], [0.688, 8.939, 20.94], [9.436, 7.828, 20.653], [5.932, -0.148, 20.457], [0.684, -0.19, 22.41], [4.187, 3.69, 20.94], [2.434, 5.099, 20.456], [6.868, 2.089, 15.406], [2.751, 1.524, 17.402], [5.938, 6.353, 22.042], [5.931, 5.102, 20.455], [5.886, 5.241, 18.382], [9.412, 3.612, 17.101], [0.686, 6.409, 18.467], [4.188, -0.19, 22.412], [4.185, 9.358, 14.629], [5.938, 7.826, 20.654], [5.519, 1.438, 17.613], [9.425, 5.103, 20.456], [7.585, 2.551, 17.332], [9.38, -0.054, 18.29], [9.437, 2.577, 20.653], [2.437, 1.104, 22.04], [0.728, 7.789, 16.906], [4.187, 5.059, 22.411], [4.343, 1.722, 15.047], [7.632, 3.95, 18.867], [0.786, 3.954, 18.788], [6.319, 10.63, 13.008], [7.723, 1.085, 18.682], [4.008, 0.49, 13.516], [5.801, 8.521, 16.916], [7.051, 8.299, 13.063], [9.538, 6.458, 16.584], [8.015, 4.566, 12.033], [2.416, 9.101, 16.732], [6.428, 5.967, 12.929], [7.379, 9.766, 15.293], [8.081, 0.916, 14.533], [8.92, 2.801, 13.984], [7.286, 2.409, 12.114]]}, "notes_on_the_results": {"known_limit": "Where our DFT code holds a lanthanide's 4f shell in the core, it uses pslibrary's PAW files with an added f projector. That projector was set by agreement with VASP, so a repeat in VASP isn't wholly independent. "}, "run_times": ["melt and quench of 2 cells with the learned potential PET-MAD, 64 runs (157 atoms): 1,991 to 5,179 s each on 4 vCPUs (AMD EPYC, Intel Xeon).", "r²SCAN relaxation in our DFT code, 126 runs (157 atoms): 367 to 2,082 s each on 16 vCPUs (AMD EPYC, Intel Xeon).", "HSE06 single point in our DFT code, 4 runs (157 atoms): 545 to 947 s each on 16 vCPUs (AMD EPYC)."]}